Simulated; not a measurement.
{"formula": "Fe5Co3", "space_group": "C2/m", "property": "plasma frequency and Fermi velocity", "method": {"name": "r²SCAN", "program": "The DFT code and BoltzTraP2 26.3.1", "known_error": "In our tests on 28 metals, its plasma frequencies missed the measured ones by 13% in the median and were mostly too high, most of all in the magnets Fe and FeSn, at 1.7 and 2.6 times the measured."}, "notes": ["BoltzTraP2 interpolated the bands from 13300 irreducible k-points. The sums over the Fermi surface are at 300 K, without spin–orbit coupling. The plasma frequency is Drude's, unscreened. All electrons are taken to have one mean free path λ, which isn't calculated. Correlations that make electrons heavier are left out.", "These are the figures of the magnetic order that is given, and can change much with that order.", "The remaining notes are on the crystal's structure and ground state.", "r²SCAN puts the magnetic metals Cr, Fe and Co too low in energy beside many of their compounds, so one that has been made can seem unstable, most of all where that element is among its competing phases.", "r²SCAN can give a metal moments that are too large, or that the real one lacks, and can choose the wrong order."], "caution": "The crystal's structure or ground state is in some doubt; see the notes after the results.", "structure": {"cell": {"a": 9.038, "b": 2.83, "c": 8.047, "beta": 116.97}, "sites": [["Fe", "2a", 0, 0, 0], ["Fe", "4i", 0.2522, 0, 0.3729], ["Fe", "4i", 0.497, 0, 0.2514], ["Co", "2c", 0, 0, 0.5], ["Co", "4i", 0.2509, 0, 0.8763]], "relaxed_in": "r²SCAN", "starting_structure": "a calculated one from the Alexandria database"}, "values": {"plasma_frequency_eV": 6.57, "rms_fermi_velocity_1e5_m_per_s": 7.3, "resistivity_times_mean_free_path_1e-16_ohm_m2": 10.0, "lowest_plasma_frequency_eV": 6.48, "highest_plasma_frequency_eV": 6.66, "resistivity_times_mean_free_path_along_best_axis_1e-16_ohm_m2": 9.9, "resistivity_times_mean_free_path_along_worst_axis_1e-16_ohm_m2": 10.3, "spin_polarisation_of_current_percent": 72}, "ground_state": {"method": "r²SCAN", "program": "dft", "energy_above_hull_meV_per_atom": 27, "magnetic_order": "ferromagnetic"}, "notes_on_the_results": {"notes": ["The plasma frequency is 6.66 eV at 5° from the normal to the ab plane, 6.58 at 5° from a and 6.48 along b, with a root mean square of 6.57.", "The resistivity times λ is 9.90 × 10⁻¹⁶ Ω m² at 19° from the normal to the ab plane, 9.91 along b and 10.3 at 19° from a, with a harmonic mean of 10.0.", "The mean plasma frequency is 6.09 eV for the majority spin and 2.48 eV for the minority spin, which add in squares. In these sums the two spins have 0.13 and 0.22 states per eV and atom, with root-mean-square velocities of 11.1 and 3.47 × 10⁵ m/s. With one relaxation time, the current's spin polarisation is 72%, in favour of the majority spin.", "The remaining notes are on the crystal's structure and ground state.", "Another structure of this formula, one from the Materials Project in space group Im-3m, lies 27 meV per atom below the crystal."]}, "run_times": {"this_property": ["r²SCAN single point with band energies, 51 runs (8 atoms, 972 k-points, spin-polarised): from 20 s (bands at 452 k-points) to 81 s (bands at 443 k-points) on 16 vCPUs (Intel Xeon), summing to 39 min.", "BoltzTraP2, band interpolation and Boltzmann transport, 3 runs (8 atoms, 13 bands): from 20 s (239 irreducible k-points) to 32 s (1,785 irreducible k-points) on 4 vCPUs (AMD EPYC), summing to 74 s.", "BoltzTraP2, band interpolation and Boltzmann transport, 2 runs (8 atoms, 13 bands): 90 s (4,521 irreducible k-points) and 8.0 min (13,300 irreducible k-points) on 32 vCPUs (AMD EPYC).", "Together these used 15 vCPU-hours."]}}